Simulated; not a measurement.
{"formula": "Li2FeO3", "space_group": "C2", "property": "refractive index and optical absorption", "method": {"name": "r²SCAN+U by independent particles, moved to HSE06's gap, without excitons, local fields, phonons or spin–orbit coupling", "program": "dft", "known_error": "We have no test on magnets, and in our tests on 54 other crystals with direct gaps over 1.2 eV, it missed the refractive index measured below the gap by 3% on average."}, "notes": ["In a magnet one shift for all transitions is crude, and those within an ion's own shell, which colour many such crystals, are missing.", "The onsets share the error of HSE06's gap. In our tests on 44 magnetic insulators of 3d metals, HSE06 missed the measured gap, mostly an edge of absorption, by 0.7 eV on average, and was usually too wide.", "The remaining notes are on the crystal's structure and ground state.", "In our tests on oxides, the gap in r²SCAN with a U missed measured ones by 0.5 eV on average, and was about as often too wide as too narrow.", "r²SCAN+U can choose the wrong magnetic order, or give one to a crystal that really has none."], "values": {"refractive_index_at_long_wavelengths": 2.47, "electronic_permittivity": 6.09, "refractive_index_at_589_nm": 2.99, "refractive_index_at_589_nm_by_polarisation": {"at 4° from c": 2.96, "along b": 2.98, "nearly perpendicular to the bc plane": 3.02}, "birefringence_at_long_wavelengths": 0.134, "birefringence_at_589_nm": 0.065, "abbe_number": null, "onset_of_direct_absorption_at_1_per_μm_eV": 2.2, "onset_above_band_gap_eV": 0.06, "onset_of_direct_absorption_at_10_per_μm_eV": 2.28, "direct_absorption_at_589_nm_per_μm": 0, "efficiency_of_an_ideal_solar_cell_0.5_μm_thick_by_direct_absorption_percent": 17.4}, "structure": {"cell": {"a": 5.009, "b": 8.672, "c": 5.01, "beta": 109.6}, "sites": [["Li", "2a", 0, 0, 0], ["Li", "2a", 0, 0.3179, 0], ["Li", "2a", 0, 0.6439, 0], ["Li", "2b", 0, 0.4848, 0.5], ["Fe", "2b", 0, 0.1524, 0.5], ["Fe", "2b", 0, 0.8191, 0.5], ["O", "4c", 0.22, 0.9945, 0.7313], ["O", "4c", 0.2322, 0.1579, 0.2771], ["O", "4c", 0.2382, 0.3011, 0.7287]], "relaxed_in": "r²SCAN+U (U = 2.5 eV on Fe)", "starting_structure": "a calculated one from the Materials Project"}, "ground_state": {"method": "r²SCAN+U", "program": "dft", "energy_above_hull_meV_per_atom": 0, "magnetic_order": "antiferromagnetic"}, "notes_on_the_results": {"notes": ["Every transition is moved up by 1.04 eV, which makes the least direct gap 2.20 eV, as in HSE06. The band gap in HSE06 is 2.15 eV, and without phonons nothing is absorbed between the two.", "The transition across r²SCAN+U's least direct gap is weak: its Kane energy 2|p|²/m is 0.01 eV, as a mean over polarisations. No transition at that point up to 3.0 eV higher has a mean Kane energy of 1 eV. But absorption is strong just above that gap, so the transition across the least direct gap doesn't describe the edge.", "The polarisations' onsets lie close together: their spread, from where one reaches 1 per μm to where all do, is 0.03 eV.", "Up to 9 eV, the mean ε₂, smoothed by 0.1 eV, has peaks of 4.0 at 2.4 eV, 8.2 at 3.2 eV and 7.0 at 6.1 eV.", "The mean index doesn't rise from 656 nm to 486, where it is 2.79 and 2.48, so it has no Abbe number.", "Sunlight (AM1.5G) offers 11.5 mA/cm² above the band gap of 2.15 eV, of which a film 500 nm thick on a mirror, with no reflection at its front, absorbs 10.2 by direct transitions. With only the radiative loss of a perfect absorber with that gap, a film's efficiency would be 17.4%."]}, "run_times": {"this_property": ["HSE06 single point with band energies (24 atoms, 32 k-points, bands at 7 k-points, spin-polarised): 62 s on 16 vCPUs (Intel Xeon).", "r²SCAN+U single point with independent-particle optics (24 atoms, 256 k-points, 154 bands, k·p interpolation between the k-points, spin-polarised): 3.8 min on 16 vCPUs (Intel Xeon).", "r²SCAN+U single point with independent-particle optics (24 atoms, 256 k-points, 1 k-point for the optics, 49 empty bands, spin-polarised): 2.6 min on 16 vCPUs (Intel Xeon).", "Together these used 2.0 vCPU-hours."]}}